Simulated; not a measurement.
{"formula": "Na3NdSc2Te6", "space_group": "C2/m", "property": "point defect", "of": {"defect": "Zr on Sc's site"}, "method": {"name": "HSE06 supercell at one k-point, with the atoms held where r²SCAN+rVV10 left them after a search in PBEsol, and corrected for its size", "program": "VASP 6.6.1, with our DFT code for the band gap and the permittivities, and pydefect 0.10.1 for the correction"}, "notes": ["Charges from +1 to −1 were calculated, in a supercell of 48 atoms whose images lie 11.7 Å apart. There, at one mean-value k-point, away from Γ, VASP relaxed eleven defect structures with PBEsol, and then, with r²SCAN+rVV10, the best at each charge that the defect held. A relaxation stops, often at its first step in the second functional, once it is predicted to gain under 4 meV more in the first or 8 meV in the second, and that gain is counted. One that runs out of steps may have up to 50 meV left. The size correction (after Kumagai and Oba) uses a static permittivity of 10.4 to 19.8 by axis.", "Where Zr has a partly filled d or f shell, its levels are less sure, since its structures and spins come from semilocal functionals, and a hybrid too can misplace such a shell.", "Only the nearest neighbours are listed, so longer bonds may be left out.", "The remaining notes are on the crystal's structure and ground state.", "Nd is calculated as trivalent, with its 4f electrons held in the core, so their moment and levels are left out. Its PAW file is pslibrary's, regenerated with an added f projector that was set by agreement with VASP.", "Without spin–orbit coupling, a narrow gap in r²SCAN+rVV10 of a compound of Sb, Te, Hg or Tl can be too wide as well as too narrow.", "With spin–orbit coupling a gap in r²SCAN+rVV10 is usually too narrow, so it needn't be nearer the real one than the gap without.", "The ground state's values with spin–orbit coupling are our DFT code's without it, plus the changes that VASP finds in r²SCAN, since our DFT code can't add it with our PAW files that hold 4f electrons in the core."], "caution": "The crystal's structure or ground state is in some doubt; see the notes after the results.", "structure": {"cell": {"a": 7.481, "b": 12.965, "c": 7.824, "beta": 108.7}, "sites": [["Na", "2a", 0, 0, 0], ["Na", "4g", 0, 0.3402, 0], ["Nd", "2d", 0, 0.5, 0.5], ["Sc", "4h", 0, 0.1679, 0.5], ["Te", "4i", 0.2237, 0, 0.7283], ["Te", "8j", 0.2468, 0.1761, 0.2702]], "relaxed_in": "r²SCAN+rVV10", "starting_structure": "a calculated one from the Alexandria database"}, "values": {"host_band_gap_eV": 1.52, "stable_charges": [1, 0], "transition_levels": [{"charges": "+1/0", "above_valence_band_eV": 1.03, "below_conduction_band_eV": 0.49}]}, "ground_state": {"method": "r²SCAN+rVV10", "program": "our DFT code", "energy_above_hull_meV_per_atom": 12, "magnetic_order_without_4f_moments": "none"}, "notes_on_the_results": {"notes": ["VASP then ran HSE06 on four of the defect's structures and on the perfect cell, with the atoms held. Those are the states that were stable in r²SCAN or might become so, with any other spin that lay lowest in PBEsol but that neither of the two could hold, and the hybrid hasn't tested any other charge. The valence-band top is the perfect cell's highest level, moved by r²SCAN's step from its k-point to the true top, and the gap of 1.5 eV is HSE06's by our DFT code. These values leave out spin–orbit coupling, which narrows the ground state's gap by 0.28 eV. The 4f electrons of Nd are held in the core, so any band edge, level or trapping that they would bring is left out.", "As the Fermi level rises through the gap, the defect's charge goes from +1 to 0. (+1/0) lies 1.03 eV above the valence-band top and 0.49 eV below the conduction-band bottom. No negative state was found to be stable in the gap (though the crossing (0/−1) lies only 0.02 eV inside the conduction band).", "Counting from the valence-band top, the study from r²SCAN+rVV10's energies, in the same gap, has (+1/0) at 0.99 eV; (0/−1) at 1.36 eV.", "At a charge of +1, it has 6 Te at 2.90 to 2.97 Å, where Sc had 6 Te at 2.96 Å. At a charge of 0, with one unpaired electron and 75% of the atoms' spin on one Zr, it has 6 Te at 2.96 to 3.00 Å, where Sc had 6 Te at 2.96 Å.", "The remaining notes are on the crystal's structure and ground state.", "The ground state's band edges weren't searched for again with spin–orbit coupling, so its gap with that may be too wide."], "on_the_method": {"known_error": "Twenty donors' levels were 0.13 eV from measured ones on average, but the eight deeper than 0.1 eV were 0.3 off and the worst 1.2."}}, "run_times": {"this_property": ["Our DFT code, r²SCAN single point, 2 runs (12 atoms): 13 s (3×3×3 k-mesh) and 31 s (108 k-points) on 4 vCPUs (Intel Xeon).", "Our DFT code, r²SCAN single point with band energies (12 atoms, 3×3×3 k-mesh, bands at 69 k-points): 12 s on 16 vCPUs (Intel Xeon).", "Our DFT code, r²SCAN single point with band energies, 3 runs (12 atoms): from 18 s (3×3×3 k-mesh, bands at 15 k-points) to 25 s (3×3×3 k-mesh, bands at 32 k-points) on 4 vCPUs (Intel Xeon), summing to 62 s.", "Our DFT code, HSE06 single point with band energies (12 atoms, 45 k-points, bands at 4 k-points): 3.9 min on 16 vCPUs (Intel Xeon).", "Our DFT code, r²SCAN DFPT Γ-point phonons, permittivity and Born charges with their ground state (12 atoms, 45 k-points, 96-point k-mesh for the field's response in a reduced basis): 13 min on 16 vCPUs (AMD EPYC).", "Our DFT code, r²SCAN DFPT permittivity and Born charges with their ground state (12 atoms, 180 k-points, 640-point k-mesh for the field's response in a reduced basis): 23 min on 16 vCPUs (Intel Xeon).", "pydefect, finite-size charge corrections, 19 runs: 2 to 4 s each on 4 vCPUs, summing to 46 s.", "Its runs, timed or not, include those on the perfect crystal, and the semilocal search for the defect's structures."]}}